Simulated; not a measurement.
{"formula": "Ba2SrMoO6", "space_group": "C2/m", "property": "surface energy and band edges", "of": {"face": "(0 0 1)", "termination": "half a plane of Sr, with O at 1.05 Å beneath it as cut"}, "method": {"name": "r²SCAN on a slab", "program": "dft"}, "notes": ["The cut leaves half of one plane on each side, and a face that ends in a whole plane can have very different values.", "The cut breaks 9.6 Sr–O (2.43 to 2.44 Å) and 6.4 Ba–O (2.69 Å) bonds per nm², besides 12.7 Ba–O (3.38 Å) contacts, for the two new faces together.", "The slab is bare and stoichiometric. A learned potential (PET-OMat) chose its cut and starting positions, from which r²SCAN relaxed it, with its middle held.", "The remaining notes are on the crystal's structure and ground state.", "The gap in r²SCAN is typically 20 to 30% too narrow, by our tests."], "caution": "Some of these results are doubtful; see the notes after them.", "values": {"surface_energy_J_per_m2": null, "ionisation_energy_eV": null, "electron_affinity_eV": null}, "structure": {"cell": {"a": 10.422, "b": 6.023, "c": 6.133, "beta": 124.99}, "sites": [["Ba", "4i", 0.2476, 0, 0.7404], ["Sr", "2a", 0, 0, 0], ["Mo", "2d", 0, 0.5, 0.5], ["O", "4i", 0.2818, 0, 0.209], ["O", "8j", 0.0407, 0.2747, 0.3238]], "relaxed_in": "r²SCAN", "starting_structure": "a calculated one from the Alexandria database", "slab": {"atoms": 80, "thickness_A": 20.1, "surface_cell": {"a": 6.02, "b": 10.43, "gamma": 90.0}}}, "ground_state": {"method": "r²SCAN", "program": "dft", "energy_above_hull_meV_per_atom": 0, "magnetic_order": "none"}, "notes_on_the_results": {"notes": ["More than 3.5 Å below the face, neighbouring atoms move 0.5 Å against each other as the slab relaxes, so it may no longer be a piece of this crystal. So its figures are unreliable, and none is given as a value."], "on_the_method": {"known_error": "None applies, since it gives no value."}}, "run_times": {"this_property": ["The learned potential PET-OMat, first guess at the structure, which DFT may not use (10 atoms): 7 s on 4 vCPUs (AMD EPYC).", "The learned potential PET-OMat, screening and relaxations of candidate slabs, 4 runs (at most 128 atoms): from 85 s (1 face) to 9.1 min (12 faces) on 16 vCPUs (AMD EPYC), summing to 15 min.", "r²SCAN relaxation in a fixed cell, 6 runs (cell with vacuum): from 23 s (30 atoms, 9 k-points, 7 steps) to 56 s (80 atoms, 6 k-points, 7 steps) on 16 vCPUs (AMD EPYC), summing to 3.6 min.", "r²SCAN single point, 8 runs (cell with vacuum): from 21 s (40 atoms, 12 k-points) to 64 s (80 atoms, 8 k-points) on 16 vCPUs (AMD EPYC), summing to 4.8 min.", "r²SCAN single point, 5 runs: from 13 s (10 atoms, 96 k-points) to 32 s (40 atoms, 4 k-points, cell with vacuum) on 4 vCPUs (AMD EPYC), summing to 98 s.", "r²SCAN single point with band energies, 3 runs (cell with vacuum): from 53 s (50 atoms, 16 k-points, bands at 20 k-points) to 77 s (80 atoms, 8 k-points, bands at 17 k-points) on 16 vCPUs (AMD EPYC), summing to 3.1 min.", "r²SCAN single point with band energies, 2 runs (10 atoms, bands at 1 k-point): 8 s (4×4×4 k-mesh) and 8 s (48 k-points) on 4 vCPUs (AMD EPYC).", "HSE06 single point with band energies (10 atoms, 4×4×4 k-mesh, bands at 1 k-point): 17 s on 16 vCPUs (AMD EPYC).", "HSE06 single point, 2 runs (4 k-points, cell with vacuum): 25 s (30 atoms) and 44 s (40 atoms) on 16 vCPUs (AMD EPYC).", "Together these used 7.7 vCPU-hours.", "These runs were for 4 cuts of its faces together."]}}